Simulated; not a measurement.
{"material": "amorphous Zr₇₅Ni₂₅", "nominal_atomic_percent": {"Ni": 25.0, "Zr": 75.0}, "how_its_cells_were_made": "The learned potential PET-MAD-S 1.6 cooled 6 melts of about 100 atoms (starting temperature 1800 to 2100 K) at 14 to 16 K/ps, with its pressure corrected to DFT's, to 45% of their starting temperature, and then to 300 K in a few ps. VASP, in r²SCAN at one k-point, without spin, then relaxed each glass's atoms and volume at 0 K. So fast a quench leaves more disorder than a real glass has, and the composition may really crystallise or unmix.", "cell": "Number 5 of 6. One cell's values scatter about the glass's.", "atoms_in_the_cell": {"Ni": 25, "Zr": 75}, "structure": {"method": "A learned potential's quench, relaxed in r²SCAN by VASP.", "cubic_cell_side_angstrom": 12.567, "positions_angstrom": {"Ni": [[9.82, 10.47, 9.38], [0.42, 4.57, 0.72], [10.09, 10.98, 3.86], [11.15, 2.5, 4.43], [5.3, 9.69, 4.21], [5.49, 9.96, 11.24], [11.03, 2.96, 6.9], [3.4, 6.84, 10.23], [11.24, 11.7, 7.63], [7.35, 1.78, 10.69], [1.78, 8.76, 7.53], [1.36, 3.29, 8.18], [1.29, 8.72, 3.98], [6.4, 4.28, 10.53], [7.68, 11.89, 6.95], [9.25, 8.11, 1.22], [5.46, 7.15, 5.29], [3.27, 4.32, 7.01], [2.49, 12.13, 5.68], [10.98, 10.03, 1.43], [4.85, 0.26, 1.42], [7.6, 5.56, 5.03], [12.52, 10.76, 3.03], [2.75, 3.45, 12.46], [4.38, 6.76, 7.66]], "Zr": [[7.47, 11.4, 4.35], [11.34, 5.24, 8.08], [0.01, 10.57, 5.58], [8.58, 10.51, 1.68], [6.66, 12.13, 11.77], [5.44, 3.98, 5.71], [2.58, 1.36, 1.55], [8.55, 5.87, 2.37], [3.08, 6.23, 5.3], [0.21, 1.05, 7.03], [7.53, 8.35, 3.8], [8.28, 3.05, 3.75], [4.86, 5.24, 0.13], [10.98, 4.49, 11.46], [11.92, 9.19, 8.42], [2.51, 10.79, 2.63], [3.21, 11.57, 12.11], [8.75, 4.05, 9.5], [6.68, 1.31, 5.66], [10.32, 3.69, 1.73], [3.04, 2.63, 4.39], [10.89, 8.52, 3.59], [3.37, 1.64, 7.22], [3.84, 8.51, 12.29], [9.15, 7.67, 9.0], [8.57, 3.41, 6.61], [7.29, 10.57, 9.07], [3.76, 7.86, 2.71], [6.3, 2.34, 8.47], [0.91, 8.83, 1.11], [6.65, 8.7, 6.83], [8.72, 6.31, 11.69], [11.0, 9.11, 11.57], [2.07, 1.24, 10.17], [5.55, 10.44, 1.65], [12.1, 11.97, 10.07], [4.89, 2.13, 11.8], [9.97, 0.6, 5.42], [0.21, 11.68, 0.53], [4.12, 4.35, 9.5], [5.13, 11.48, 6.88], [4.28, 9.14, 8.88], [1.91, 6.38, 12.39], [6.69, 5.68, 7.74], [4.48, 12.43, 4.04], [0.82, 0.5, 4.03], [7.49, 3.74, 0.35], [9.21, 7.06, 6.19], [6.54, 7.68, 0.91], [10.71, 0.5, 2.28], [6.07, 6.98, 10.28], [1.59, 9.47, 10.51], [12.27, 6.96, 10.41], [11.56, 2.35, 9.47], [10.65, 5.1, 4.6], [9.5, 10.12, 6.53], [4.66, 12.4, 9.57], [7.6, 0.8, 1.77], [11.33, 6.64, 1.06], [9.68, 11.72, 11.74], [9.6, 1.88, 11.8], [9.14, 0.68, 8.56], [12.46, 7.3, 6.11], [0.03, 2.02, 12.4], [1.29, 4.17, 10.47], [0.74, 4.18, 5.85], [7.96, 9.21, 11.46], [2.99, 4.75, 2.29], [0.67, 6.36, 3.33], [1.85, 6.3, 8.3], [0.37, 3.2, 2.8], [5.38, 2.72, 2.4], [3.29, 9.38, 5.64], [2.02, 11.34, 8.07], [5.76, 5.65, 3.24]]}}, "density": {"method": "The volume that VASP's r²SCAN gave after the learned potential's quench.", "known_error": "Against 31 measured amorphous metals it was 3% high on average, and its root-mean-square error in a change was 9%.", "g_per_cm3": 6.95}, "resistivity": {"method": "Calculated by the Kubo–Greenwood formula, in r²SCAN without spin, by our plane-wave PAW DFT code, at 500 eV on a shifted 3×3×3 mesh. The formula's delta function is broadened to a half-width of 0.1 eV at 1/e of its height. The conductivity is averaged over the axes. The structure is VASP's relaxed one, with no thermal motion, so the temperature enters only by the Fermi function. Spin–orbit coupling, localisation beyond the cell, and a real sample's impurities, voids and surfaces are left out.", "known_error": "It narrowly missed our bar on 93 measured amorphous metals with under 40% of Mn, Fe and Co. It was about 10% low on average, and the root-mean-square error of the logarithm was 26% (32% among films), against 53% for one constant. By a split made afterwards, the 71 that are based on transition metals give 21% against 28%, with 83% of clearly different pairs in the right order, where our bar is 85%. All ten that measure over 300 µΩ cm came out at 0.4 to 0.7 of that. Only one of the 93 held nitrogen, and none was a boride or phosphide of an early transition metal.", "cautions": ["Some of these results are doubtful; see the notes after them."], "at_300_k_microohm_cm": 169.0, "at_other_broadenings_microohm_cm": {"0.05 eV": 175.0, "0.2 eV": 160.0, "0.4 eV": 152.0}, "notes_on_the_results": {"cautions": ["In this cell, the program found no broadening at which the conductivity is level at 300 K.", "Among the checked alloys that were calculated at 100 to 200 µΩ cm, one constant did as well as this method (22%), so a small difference from another such alloy may not be real."]}}, "density_of_states": {"method": "Our sums over the same levels, in r²SCAN without spin, by our plane-wave PAW DFT code, each broadened by exp(−x²/s²) with s = 0.15 eV, and counting both spins.", "known_error": "It wasn't checked against measurements. A measured Sommerfeld coefficient is larger than the bare one, by the electrons' coupling to vibrations and spins.", "at_the_fermi_level_per_ev_and_atom": 0.98}, "run_times": ["r²SCAN ground state and Kubo–Greenwood sums in our DFT code (100 atoms): 390 s on 16 vCPUs (AMD EPYC)."]}